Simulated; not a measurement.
{"formula": "Ti4BC2", "space_group": "Cmcm", "property": "Bader charges", "method": {"name": "r²SCAN, with Bader's analysis of the density", "program": "our DFT code", "known_error": "In our tests on over 100 crystals, our DFT code's and VASP's mean charges of an element differed by 0.01 e in the median, and by about 0.3 e at most, in perchlorates, where our DFT code's match a calculation with all the electrons."}, "notes": ["Sites are numbered by element in the order of the structure's list, and are given only where an element's atoms differ by 0.05 e or more.", "A Bader charge is not an oxidation state: in a salt it's usually smaller, and in an alloy it also counts how the atoms share the space.", "Our own script averages the atoms' charges, and gives any maximum of the density on a bond between two like atoms of a non-metal or metalloid to those atoms.", "Electrons between the atoms, as in an electride, count as an atom's unless the density has a maximum there."], "values": {"mean_charges_e": {"Ti": 1.5, "B": -1.94, "C": -2.03}, "charges_of_unlike_sites_e": {"Ti1": 1.65, "Ti2": 1.41, "Ti3": 1.47}, "mean_basin_volumes_Å3": {"Ti": 9.5, "B": 16.6, "C": 13.1}}, "structure": {"cell": {"a": 3.076, "b": 10.133, "c": 10.384}, "sites": [["Ti", "4a", 0, 0, 0], ["Ti", "4c", 0, 0.448, 0.25], ["Ti", "8f", 0, 0.2687, 0.6161], ["B", "4c", 0, 0.1086, 0.25], ["C", "8f", 0, 0.3637, 0.0624]], "relaxed_in": "r²SCAN", "starting_structure": "a calculated one from the Alexandria database"}, "ground_state": {"method": "r²SCAN", "program": "our DFT code", "energy_above_hull_meV_per_atom": 86, "magnetic_order": "none"}, "run_times": {"this_property": ["Our DFT code, r²SCAN single point with Bader charges (14 atoms, 576 k-points): 18 s on 16 vCPUs (Intel Xeon)."]}}